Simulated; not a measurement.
{"formula": "MnFeGa", "space_group": "P6_3/mmc", "property": "magnetic moments under pressure", "method": {"name": "r²SCAN, from cells of slightly less and more volume with the shape and atoms relaxed, at 0 K", "program": "dft", "known_error": "In our tests of r²SCAN on three strongly magnetic metals, the net moment's fall with pressure was within 12% of the measured one in two of them, but three times too small in YFe₂, and in 29 crystals whose d ln m/d ln V was 1 or more, another meta-GGA found no magnetic order in half, and typically differed by a factor of two in the rest."}, "notes": ["r²SCAN can give V, Cr or Mn moments that are too large, or that the real metal lacks, and may then make it far too soft. In one test, on ten metals in which a third or more of the atoms were of those elements and had at least 1 μB, three bulk moduli were 24 to 43% below the measured ones, and the rest within 18%.", "The remaining notes are on the crystal's structure and ground state.", "r²SCAN puts the magnetic metals Cr, Fe and Co too low in energy beside many of their compounds, so one that has been made can seem unstable, most of all where that element is among its competing phases.", "r²SCAN can give a metal moments that are too large, or that the real one lacks, and can choose the wrong order.", "r²SCAN's large moments on Mn made several metals' volumes over 5% too large in our tests."], "caution": "Some of these results are doubtful; see the notes after them.", "structure": {"cell": {"a": 4.234, "c": 5.098}, "sites": [["Mn", "2c", "1/3", "2/3", 0.25], ["Fe", "2a", 0, 0, 0], ["Ga", "2d", "1/3", "2/3", 0.75]], "relaxed_in": "r²SCAN", "starting_structure": "a calculated one from the Open Quantum Materials Database"}, "values": {"log_moment_slope_with_log_volume": 0.65, "hydrostatic_bulk_modulus_GPa": 127}, "ground_state": {"method": "r²SCAN", "program": "dft", "energy_above_hull_meV_per_atom": 27, "magnetic_order": "ferromagnetic"}, "notes_on_the_results": {"notes": ["With 2% less and more volume (steps of 0.02 in ln V), and the shape and atoms relaxed, in the same magnetic order, the pressure changes by +2.61 and −2.45 GPa, which is a bulk modulus of 127 GPa. Each 1% of volume changes a by 0.32% and c by 0.36%.", "The integral of the spin density's size, which is 2.18 μB per atom, changes by −1.38% when squeezed and by +1.24% when stretched, so d ln m/d ln V is 0.65. The net moment changes by −0.074 and +0.062 μB per formula unit.", "Its elastic constants didn't settle whether the structure is mechanically stable, and these results are for it with its symmetry kept.", "The remaining notes are on the crystal's structure and ground state.", "Another structure of this formula, one from OQMD in space group Pnma, lies 14 meV per atom below the crystal."]}, "run_times": {"this_property": ["r²SCAN relaxation in a fixed cell, 5 runs (6 atoms, 1,440 k-points, spin-polarised, 1 step): 6 to 13 s each on 16 vCPUs (Intel Xeon), summing to 46 s."]}}